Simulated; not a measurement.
{"formula": "Sc4Al3", "space_group": "P6/mmm", "property": "a calculation that gave no result", "of": {"calculation": "magnetocrystalline anisotropy", "settings": {"functional": "r2SCAN", "self-consistent": false}}, "method": {"name": "magnetocrystalline anisotropy, for the crystal as relaxed in r²SCAN", "program": "dft"}, "caution": "The crystal's structure or ground state is in some doubt; see the notes after the results.", "structure": {"cell": {"a": 5.47, "c": 5.462}, "sites": [["Sc", "2c", "1/3", "2/3", 0], ["Sc", "2e", 0, 0, 0.2572], ["Al", "3g", 0.5, 0, 0.5]], "relaxed_in": "r²SCAN", "starting_structure": "a calculated one from the Alexandria database"}, "ground_state": {"method": "r²SCAN", "program": "dft", "energy_above_hull_meV_per_atom": 92, "magnetic_order": "ferromagnetic", "kind_of_order_is_decided_in_this_method": false}, "notes_on_the_results": {"notes": ["The anisotropy is not settled, since the spins' response to spin–orbit coupling could not be solved.", "The remaining notes are on the crystal's structure and ground state.", "The magnetic order is undecided, since the lowest states are too close to rank with confidence. DFT often gives a metal weak moments that the real one lacks, so this one's may not be real."]}, "run_times": {"this_calculation": ["r²SCAN single point with force-theorem magnetic anisotropy, stopped by an error (7 atoms, 7×7×7 k-mesh, spin-polarised): 35 s on 16 vCPUs (Intel Xeon)."]}}